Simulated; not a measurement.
{"formula": "La3CoNi", "space_group": "C2/m", "property": "relaxed structure and formation energy", "method": {"name": "r²SCAN", "program": "dft", "known_error": "On magnetic metals in our tests, it missed measured formation enthalpies by 0.08 eV per atom and volumes by 2% on average. Its competing phases and elements may have used any of our builds. Put on one zero, their energies agreed within 0.13 meV per atom in nine of ten, but about one magnetic run in fifty ended in another state."}, "notes": ["A learned potential took the relaxation's first steps, and DFT finished it. No distortion of lower symmetry was looked for, except any that an order of spins or orbitals brings, so the crystal may be unstable against one.", "The hull is built from a list of measured and predicted phases of these elements, in the same method. Most of those were relaxed by a learned potential and then loosely by DFT, which in a few left the potential's cell as it was.", "In our tests the cohesive energies of 22 transition metals missed by 0.4 eV per atom on average, and a compound carries its elements' errors in proportion.", "The states at the Fermi level are averaged over about 0.1 eV.", "A label such as La1 counts that element's sites, in the structure's order.", "The formation energy is relative to double hcp La, ferromagnetic fcc Co (lower in r²SCAN than its usual form) and ferromagnetic fcc Ni.", "Our list of phases has no other structure of this formula, so none was compared.", "r²SCAN puts the magnetic metals Cr, Fe and Co too low in energy beside many of their compounds, so one that has been made can seem unstable, most of all where that element is among its competing phases. In our tests, the formation energies of CoSb, Co₂P, Zr₂Co, HfCo₂, FeGe, FeSi and Cr₃Si lay about 0.1 to 0.2 eV per atom above measured ones, but those of Pt's alloys with Cr or Fe (CrPt₃, FePt, FePt₃ and Fe₃Pt) lay about as far below."], "caution": "Some of these results are doubtful; see the notes after them.", "structure": {"cell": {"a": 14.025, "b": 3.802, "c": 10.411, "beta": 112.7}, "sites": [["La", "4i", 0.1172, 0, 0.1811], ["La", "4i", 0.3608, 0, 0.1438], ["La", "4i", 0.3697, 0, 0.4967], ["Co", "4i", 0.2464, 0, 0.7169], ["Ni", "4i", 0.0349, 0, 0.6454]], "relaxed_in": "r²SCAN", "before_relaxation": {"source": "a guess, made by putting other elements into another crystal's structure, and relaxing or resizing it with learned potentials", "space_group": "C2/m", "cell": {"a": 13.833, "b": 3.811, "c": 10.194, "beta": 109.06}, "sites": [["La", "4i", 0.1102, 0, 0.1862], ["La", "4i", 0.3569, 0, 0.1388], ["La", "4i", 0.3676, 0, 0.4907], ["Co", "4i", 0.2456, 0, 0.7287], ["Ni", "4i", 0.0341, 0, 0.6426]]}}, "values": {"formation_energy_eV_per_atom": -0.083, "energy_above_hull_meV_per_atom": 71, "cohesive_energy_eV_per_atom": 4.32, "band_gap_eV": 0.0, "states_at_fermi_level_per_eV_per_atom": 0.84, "unenhanced_sommerfeld_coefficient_mJ_per_K2_per_mol_of_atoms": 1.98, "density_g_per_cm3": 6.93, "volume_Å3_per_atom": 25.61, "magnetic_order": "ferromagnetic", "kind_of_order_is_decided_in_this_method": false, "net_moment_μB_per_formula_unit": 0.44, "dimensions_of_bonding": 3, "is_polar": false, "nearest_neighbours_Å": {"La–Co": 2.61, "Co–Ni": 2.77, "La–Ni": 2.84}, "neighbours": {"La1": "2 Co at 2.61 Å (93° apart), 1 Ni at 3.28 Å and 11 La at 3.58 to 3.99 Å", "La2": "2 Ni at 2.84 Å, 2 Co at 3.11 Å and 10 La at 3.58 to 3.99 Å", "La3": "3 Co (2 at 2.90 and 1 at 3.36 Å), 4 Ni (2 at 2.93 and 2 at 3.02 Å) and 9 La at 3.63 to 3.88 Å", "Co": "7 La at 2.61 to 3.36 Å and 1 Ni at 2.77 Å", "Ni": "1 Co at 2.77 Å, 1 Ni at 2.80 Å and 7 La at 2.84 to 3.28 Å"}, "shortest_distances_of_other_pairs_Å": {"Co–Co": 3.8}, "lowest_mixture_of_other_formulas": [{"formula": "La7Ni3", "space_group": "P6_3mc", "share_of_atoms": 0.5, "formation_energy_eV_per_atom": -0.2, "structure_is_from": "the Materials Project"}, {"formula": "LaCo", "space_group": "P6_3/mmc", "share_of_atoms": 0.4, "formation_energy_eV_per_atom": -0.07, "structure_is_from": "our own calculations"}, {"formula": "LaNi", "space_group": "Cmcm", "share_of_atoms": 0.1, "formation_energy_eV_per_atom": -0.264, "structure_is_from": "the Materials Project"}], "energy_above_that_mixture_meV_per_atom": 71}, "notes_on_the_results": {"notes": ["The magnetic order is undecided, since the lowest states are too close to rank with confidence. DFT often gives a metal weak moments that the real one lacks, so this one's may not be real."]}, "run_times": {"relaxation_and_ground_state": ["The learned potential PET-OMat, first guess at the structure, which DFT may not use (10 atoms): 9 s on 4 vCPUs (AMD EPYC).", "r²SCAN single point, 2 runs (10 atoms): 19 s (180 k-points, light settings) and 40 s (36 k-points, spin-polarised) on 4 vCPUs (AMD EPYC).", "r²SCAN single point, 19 runs (spin-polarised): from 18 s (10 atoms, 200 k-points, light settings) to 2.5 min (20 atoms, 100 k-points, light settings) on 16 vCPUs (AMD EPYC), summing to 18 min.", "r²SCAN relaxation (10 atoms, 180 k-points, spin-polarised, 9 steps): 96 s on 16 vCPUs (AMD EPYC).", "r²SCAN single point with band energies (10 atoms, 432 k-points, bands at 241 k-points, spin-polarised): 70 s on 16 vCPUs (AMD EPYC).", "Together these used 5.6 vCPU-hours."]}}